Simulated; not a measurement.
{"formula": "As8Se3", "space_group": "R-3m", "property": "vacancy", "of": {"defect": "As vacancy", "site": ["As", "6c", 0, 0, 0.3618], "charge": 0}, "method": {"name": "r²SCAN+rVV10 supercell, relaxed in a fixed cell", "program": "dft", "known_error": "In 25 pure metals the vacancy's energy was 0.3 eV from the measured one on average and up to 1.1 eV off; no alloy or metallic compound was checked, and of magnetic compounds only two oxides, whose O vacancies were 0.3 and 0.9 eV too high."}, "notes": ["It is in a supercell of 77 atoms that repeats every 9.9 Å.", "Its cell was run without spin, so no moment was looked for. The defect shifts the Fermi level of so small a cell, so the energy can lie 0.5 eV above a lone defect's.", "An element's sites are numbered in the order in which the structure lists them."], "structure": {"cell": {"a": 3.747, "c": 61.524}, "sites": [["As", "6c", 0, 0, 0.0973], ["As", "6c", 0, 0, 0.1771], ["As", "6c", 0, 0, 0.3618], ["As", "6c", 0, 0, 0.4517], ["Se", "3a", 0, 0, 0], ["Se", "6c", 0, 0, 0.2811]], "relaxed_in": "r²SCAN+rVV10", "starting_structure": "a guess, made by putting other elements into a known structure and scaling its cell"}, "values": {"formation_energy_with_its_atom_put_in_its_element_eV": -0.43, "the_same_with_no_atom_moved_eV": 0.54, "element_as": "grey As (space group R-3m)", "change_of_net_moment_muB": null}, "ground_state": {"method": "r²SCAN+rVV10", "program": "dft", "energy_above_hull_meV_per_atom": 22, "magnetic_order": "none"}, "notes_on_the_results": {"notes": ["Of the sites that DFT relaxed, the cheapest is As3. Since its energy is below zero, the perfect crystal would give up some As to the element.", "Relaxing moves the nearest atoms: 6 Se by between 0.01 Å inwards and 0.10 Å outwards.", "A learned potential (PET-OMat) gave DFT its first guess, and found no other low minimum by pushing the atoms around this vacancy. From the undistorted crystal, DFT reached the same energy. Further sites were relaxed only with that potential, which puts As1, As2 and As4 higher, though it can misrank them."]}, "run_times": {"this_property": ["The learned potential PET-OMat, relaxations of a supercell with a vacancy (76 atoms, 4 defect positions): 57 s on 16 vCPUs (AMD EPYC).", "r²SCAN+rVV10 relaxation in a fixed cell, 3 runs (12 k-points): from 4.2 min (77 atoms, 9 steps) to 7.6 min (76 atoms, 11 steps) on 16 vCPUs (Intel Xeon), summing to 17 min.", "r²SCAN+rVV10 single point, 4 runs: from 66 s (11 atoms, 756 k-points) to 8.0 min (77 atoms, 108 k-points) on 16 vCPUs (Intel Xeon), summing to 18 min.", "r²SCAN+rVV10 single point (11 atoms, 84 k-points): 24 s on 4 vCPUs (Intel Xeon).", "Together these used 9.6 vCPU-hours.", "Its runs, timed or not, include those on the perfect crystal, but not any shared ones behind its element's energy."]}}